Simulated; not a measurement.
{"formula": "NbMnGe", "space_group": "P-62m", "property": "phonon spectrum", "method": {"name": "harmonic phonons by finite displacements in r²SCAN", "program": "The DFT code for the forces and phonopy 4.13 for the interpolation, with our own scripts for the force constants and sums", "known_error": "In our tests on crystals that r²SCAN makes magnetic metals, the highest optical frequency at Γ, without any longitudinal shift, was typically 4% from the measured one and at worst 19% (12 crystals), but it gave a stable ferromagnet (hcp Co) a large imaginary mode in two programs."}, "notes": ["The force constants are from frozen waves at 9 distinct wavevectors, on a superlattice that is at least 13 Å across.", "The k-mesh stands for a supercell 46 Å across, and not the 48 or more that we aim at in a metal, to keep within our limits on one calculation's memory and time.", "Its magnetic state has less symmetry than its space group, as has any distortion that comes with it, which can split modes, and where it makes two kinds of one named point, the softer is listed.", "The electrons are smeared by 0.15 eV, which weakens any anomaly that comes from the Fermi surface.", "The sums over the modes are given whether or not the crystal survives to each temperature, and leave out anharmonicity, thermal expansion, the electrons' part and the spins' part.", "The k-points can move a metal's low modes far: in our tests a denser mesh raised one by half in one metal, and made a large imaginary one real in another.", "An instability that the Fermi surface causes between the calculated wavevectors could be missed, as could a weak one to a uniform strain.", "The Debye temperature is that of a Debye spectrum with the same mean frequency, and can lie far from the usual one, which rests on the sound waves.", "The dispersion's lines are in the reciprocal axes of the conventional cell, and run from Γ up to the wave that doubles the primitive cell. A point with * is interpolated, which is least sure for the lowest branches, and can make a real mode imaginary. The moments make some equivalent directions unlike. Each line is only one of those, and its indices don't say which.", "The remaining notes are on the crystal's structure and ground state.", "A non-collinear magnetic order, of which none was calculated, may be lower.", "r²SCAN can give a metal moments that are too large, or that the real one lacks, and can choose the wrong order.", "r²SCAN's large moments on Mn made several metals' volumes over 5% too large in our tests."], "caution": "The crystal's structure or ground state is in some doubt; see the notes after the results.", "values": {"has_imaginary_modes": false, "highest_frequency_cm-1": 331, "optical_frequencies_at_gamma_cm-1": [109, 133, 139, 153, 154, 179, 182, 182, 188, 195, 198, 203, 204, 205, 208, 229, 232, 249, 253, 265, 268, 298, 299, 300], "frequencies_at_zone_boundary_cm-1": {"L": [75, 91, 118, 127, 128, 138, 145, 155, 157, 167, 170, 172, 177, 185, 188, 214, 226, 229, 243, 243, 253, 258, 269, 269, 270, 276, 330], "M": [85, 93, 94, 106, 112, 136, 138, 142, 167, 178, 178, 187, 188, 191, 198, 205, 208, 210, 235, 243, 250, 251, 268, 280, 289, 289, 300], "A": [99, 107, 115, 120, 123, 150, 155, 158, 163, 165, 169, 179, 180, 182, 197, 200, 200, 206, 237, 258, 258, 262, 270, 271, 280, 282, 329]}, "dispersion_cm-1": {"(ζ, 0, 0)": {"ζ = 0": [0, 0, 0, 109, 133, 139, 153, 154, 179, 182, 182, 188, 195, 198, 203, 204, 205, 208, 229, 232, 249, 253, 265, 268, 298, 299, 300], "ζ = 1/4*": [47, 56, 78, 111, 119, 124, 159, 161, 167, 171, 180, 187, 192, 199, 201, 203, 204, 221, 222, 238, 250, 254, 268, 270, 294, 296, 300], "ζ = 1/2": [85, 93, 94, 106, 112, 136, 138, 142, 167, 178, 178, 187, 188, 191, 198, 205, 208, 210, 235, 243, 250, 251, 268, 280, 289, 289, 300]}, "(ζ, ζ, 0)": {"ζ = 0": [0, 0, 0, 109, 133, 139, 153, 154, 179, 182, 182, 188, 195, 198, 203, 204, 205, 208, 229, 232, 249, 253, 265, 268, 298, 299, 300], "ζ = 1/3*": [93, 95, 96, 99, 121, 121, 148, 149, 155, 176, 183, 187, 189, 189, 189, 196, 200, 201, 237, 240, 251, 252, 264, 276, 287, 289, 301], "ζ = 1/2": [85, 90, 92, 104, 115, 136, 140, 141, 171, 172, 177, 179, 181, 191, 192, 199, 204, 205, 230, 244, 247, 248, 267, 273, 286, 291, 301]}, "(0, 0, ζ)": {"ζ = 0": [0, 0, 0, 109, 133, 139, 153, 154, 179, 182, 182, 188, 195, 198, 203, 204, 205, 208, 229, 232, 249, 253, 265, 268, 298, 299, 300], "ζ = 1/4": [82, 83, 113, 124, 128, 140, 142, 147, 152, 167, 167, 175, 187, 189, 198, 203, 203, 227, 247, 248, 250, 252, 265, 265, 290, 292, 318], "ζ = 1/2": [99, 107, 115, 120, 123, 150, 155, 158, 163, 165, 169, 179, 180, 182, 197, 200, 200, 206, 237, 258, 258, 262, 270, 271, 280, 282, 329]}}, "density_of_states": {"bin_width_cm-1": 20, "percent_of_modes": [0, 0, 1, 2, 5, 7, 7, 8, 13, 12, 7, 7, 11, 9, 6, 2, 2]}, "mean_frequency_cm-1": 194, "mean_frequency_by_element_cm-1": {"Nb": 169, "Mn": 207, "Ge": 206}, "debye_temperature_of_the_mean_frequency_K": 372, "widest_gap_cm-1": 0, "zero_point_energy_meV_per_atom": 36.1, "vibrational_free_energy_meV_per_atom": {"50 K": 36, "100 K": 33, "200 K": 18, "298 K": -7, "600 K": -127, "1000 K": -346}, "vibrational_entropy_J_per_K_mol_atoms": {"50 K": 1.7, "100 K": 8.0, "200 K": 20.3, "298 K": 29.2, "600 K": 45.9, "1000 K": 58.5}, "isochoric_heat_capacity_J_per_K_mol_atoms": {"50 K": 4.7, "100 K": 13.8, "200 K": 21.0, "298 K": 23.1, "600 K": 24.5, "1000 K": 24.8}, "isochoric_specific_heat_at_298_K_J_per_g_K": 0.314, "mean_on_site_force_constant_N_per_m": {"Nb": 168, "Mn": 152, "Ge": 203}, "rms_displacement_along_one_axis_at_298_K_Å": {"Nb": 0.064, "Mn": 0.072, "Ge": 0.067}, "rms_displacement_along_one_axis_at_0_K_Å": {"Nb": 0.034, "Mn": 0.041, "Ge": 0.037}, "rms_displacement_by_axis_at_298_K_Å": {"Nb": {"c": 0.063, "perpendicular to c": 0.064}, "Mn": {"c": 0.081, "perpendicular to c": 0.067}, "Ge": {"c": 0.064, "perpendicular to c": 0.068}}}, "structure": {"cell": {"a": 6.649, "c": 3.618}, "sites": [["Nb", "3f", 0.4113, 0, 0], ["Mn", "3g", 0.7486, 0, 0.5], ["Ge", "1a", 0, 0, 0], ["Ge", "2d", "1/3", "2/3", 0.5]], "relaxed_in": "r²SCAN", "starting_structure": "a measured one from the Crystallography Open Database"}, "ground_state": {"method": "r²SCAN", "program": "dft", "energy_above_hull_meV_per_atom": 0, "magnetic_order": "antiferromagnetic"}, "notes_on_the_results": {"notes": ["The zone's boundary is listed only where a wave doubles the cell. The softest mode there has 43% of its kinetic energy on Ge, 39% on Mn and 18% on Nb. Ge moves furthest.", "The spectrum has no gap wider than 6 cm⁻¹.", "The forces are those of its calculated antiferromagnetic order at 0 K.", "The remaining notes are on the crystal's structure and ground state.", "In its magnetic order, a distortion shifts atoms by up to 0.02 Å, which is averaged out in the structure that is given."]}, "run_times": {"this_property": ["r²SCAN single point, 106 runs (spin-polarised): from 37 s (18 atoms, 256 k-points) to 12 min (72 atoms, 64 k-points) on 16 vCPUs, summing to 8.3 h.", "phonopy, phonon spectrum and thermal properties from given force constants (9 atoms): 2 s on 4 vCPUs (AMD EPYC).", "phonopy, phonon density of states from given force constants (9 atoms): 2 s on 4 vCPUs (AMD EPYC).", "phonopy, phonon dispersion from given force constants (9 atoms): 2 s on 4 vCPUs (AMD EPYC).", "Together these used 132 vCPU-hours."]}}